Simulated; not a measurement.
{"subject": "Diffusion of one Fe adatom on monolayer MoSe₂", "series": ["Adatoms on monolayer MoSe₂, in which the adatom changes", "Fe adatoms on free-standing monolayers, in which the monolayer changes"], "substrate": "The cell has Mo₁₆Se₃₂ and one adatom, in 13.22 × 13.22 Å at 60°, and is 18.8 Å high. The sheet is free-standing, with no atom held, and its unstrained r²SCAN+rVV10 lattice constant is 3.304 Å. The clean slab was relaxed in each semilocal method, also from one random shake, which found nothing lower by over 0.02 eV.", "method": {"r²SCAN+rVV10": "Plane-wave PAW in the DFT code, with a cutoff of 510 eV (the middle of a smooth one), 2 × 2 k-points centred on Γ, Gaussian smearing of 0.01 eV extrapolated to zero, and a dipole correction. Spin is collinear, with a free moment. Each site and saddle is converged to 0.03 eV/Å on DFT's own forces, and each saddle's DFT curvature along its path is negative or nearly zero, unless a doubt says otherwise. Forces had an SCF tolerance of 1e-6 eV an atom, which is looser than the default. Each energy had the default, and the program's search for lower electronic states.", "rev-vdW-DF2": "Converged in the same way at its own lattice constant (-0.0%), with a cutoff of 420 eV. Its points began at r²SCAN+rVV10's, and it had no search of its own for other sites or paths.", "PBEsol": "Converged in the same way at its own lattice constant (-1.1%), with a cutoff of 420 eV. Its points began at r²SCAN+rVV10's, and it had no search of its own for other sites or paths.", "HSE06+D3(BJ)": "Single points on r²SCAN+rVV10's structures, at 420 eV, with the search for lower electronic states. D3 has its published weights, under which its coefficients can jump along a path, so the barriers are HSE06's without it. Only each route's highest saddle was repeated.", "search": "The learned potential PET-OMat-S v1.0.0, corrected to this case's 27 r²SCAN+rVV10 points, proposed the structures. From 7 unlike places it found 3 sites and traced 4 paths between sites. Exchange with the surface's atoms isn't covered. Every energy here is DFT's, but which sites a saddle joins, and the stability of each point in other directions, rest on that corrected potential.", "left_out": "The energies have no zero-point or thermal part, and no spin–orbit coupling. The cell is neutral, and the surface has no defects but those named."}, "known_errors": ["Against 87 measured barriers on flat faces, mostly of metals, r²SCAN+rVV10's median error is 26% (0.08 eV), more often too high than too low, which misses our mark of 20%. Between cases that share an adatom or a substrate and differ by over 0.1 eV, it has the right order in 169 of 186 pairs, with a mean error of 47% of the mean difference. The measurements have errors too, and those of different laboratories sometimes differ severalfold. Only 9 of them aren't on metals (Ge(001), Si(001), TiO2(110), graphene), and there the median error is 31% (0.09 eV), or 26% in PBEsol.", "Against 26 measured adsorption energies of metal atoms, nearly all on metals, r²SCAN+rVV10's median error is 26% (0.53 eV; always guessing the measured median gives 15%), and it binds too strongly in 21. That misses our mark of 10%.", "A harder search from other starts, begun on another potential, was made for 10 random cases of this sort. It changed 1 of 8 barriers by over 0.03 eV (+0.03 eV), and 1 more had a value in only one of the searches. Rearranged structures are only met by chance, and it met one over 0.1 eV below the usual search's lowest in none of those cases. In one its lowest site was 0.4 eV (15%) higher.", "In 5 random cases on sheets, a wider cell changed barriers by a mean of 0.01 eV (2% of their mean size) and at most 0.02 eV, and adsorption energies by a mean of 0.03 eV (1% of their mean size) and at most 0.08 eV. In 1 case the larger cell gave no barrier."], "meanings": "An adsorption energy is from the clean slab and the free atom, and is negative where the atom binds. A barrier for hopping is the highest saddle on the lowest route that was found from the adatom's lowest site to a copy of it, less that site's energy. A structure counts as rearranged, and not as a site, if an atom of the slab has left its place, or if the adatom lies over 2 Å below where it would touch the slab from above (by covalent radii).", "doubts": ["Some of these results are doubtful; see the notes after them."], "energies_eV": {"barrier for hopping, in the easiest direction": {"r²SCAN+rVV10": 0.611, "rev-vdW-DF2": 0.877, "PBEsol": 0.933, "HSE06": 0.106}, "adsorption energy": {"r²SCAN+rVV10": -1.659, "rev-vdW-DF2": -1.849, "PBEsol": -2.404, "HSE06+D3(BJ)": -0.882}}, "agreement_between_methods": ["The barrier for hopping spans 0.827 eV among these 4 methods, or 131% of their mean size.", "The adsorption energy spans 1.522 eV among these 4 methods, or 90% of their mean size.", "They agree on the sign of each energy that more than one of them gives."], "rates_per_second": {"about": "At 25, 100, 250 and 400 °C, for crossing one copy of that saddle from the site that its barrier counts from, by transition-state theory with no tunnelling or recrossing. Every method takes r²SCAN+rVV10's prefactors, which treat the adatom alone, on a held slab, as a quantum harmonic oscillator. The prefactors haven't been checked against measurements, and an error of 0.1 eV in a barrier changes a rate 49-fold at 25 °C and 5.6-fold at 400 °C.", "hopping, in the easiest direction": {"prefactor": "2.1e13, 2.1e13, 2.0e13, 2.0e13 (from vibrations of 6.5, 6.6 and 6.7 THz at the site, and 3.6 and 4.1 THz across the saddle)", "note": "The barrier is under 3 kT from 250 °C in HSE06. The motion is then no longer by separate hops, and the rate is only a scale.", "r²SCAN+rVV10": "1.0e3, 1.2e5, 2.6e7, 5.2e8", "rev-vdW-DF2": "3.2e-2, 2.9e1, 7.1e4, 5.3e6", "PBEsol": "3.6e-3, 5.2e0, 2.0e4, 2.0e6", "HSE06": "3.5e11, 7.6e11, 1.9e12, 3.2e12", "fastest_over_slowest": "9.5e13, 1.5e11, 9.3e7, 1.6e6"}}, "routes_in_r²SCAN+rVV10": {"barrier for hopping, in the easiest direction": "Routes of this height span the whole plane. On the corrected potential one of them has 2 moves, of 1.9 and 1.9 Å, and advances by (-1.6, -2.9) Å."}, "sites_and_saddles_in_r²SCAN+rVV10": {"lowest site": {"place": "the site above Mo", "nearest_neighbours_A": "3 Se at 2.26, 1 Mo at 2.59", "height_over_the_clean_slab's_outermost_atom_A": 1.01, "most_displaced_atom_of_the_slab": "Se, by 0.20 Å", "adatom's_Bader_charge_e": 0.57, "adatom's_Hirshfeld_moment_muB": 2.48, "cell's_moment_muB": 2.0, "highest_filled_and_lowest_empty_level_at_the_sampled_k_points_from_the_vacuum_eV": {"r²SCAN+rVV10": [-4.53, -3.67], "HSE06+D3(BJ)": [-4.3, -3.42]}, "atoms_around_the_adatom_A": "Fe 0.00 0.00 0.00; Se 1.80 1.04 -0.89; Se 0.00 -2.07 -0.90; Se -1.80 1.04 -0.90; Mo 0.00 0.00 -2.59; Se 3.32 -1.92 -1.01; Se 0.00 3.83 -1.01; Se -3.32 -1.92 -1.01"}, "saddle of the hop": {"energy_over_the_lowest_site_eV": 0.611, "place": "0.7 Å from a hexagon's centre", "nearest_neighbours_A": "1 Se at 2.38, 1 Se at 2.42", "height_over_the_clean_slab's_outermost_atom_A": 1.68, "most_displaced_atom_of_the_slab": "Se, by 0.09 Å", "adatom's_Bader_charge_e": 0.46, "adatom's_Hirshfeld_moment_muB": 3.53, "cell's_moment_muB": 4.0, "highest_filled_and_lowest_empty_level_at_the_sampled_k_points_from_the_vacuum_eV": {"r²SCAN+rVV10": [-4.38, -3.79], "HSE06+D3(BJ)": [-4.13, -3.44]}, "adatom's_rough_share_of_the_motion_along_the_path": 0.95, "atoms_around_the_adatom_A": "Fe 0.00 0.00 0.00; Se -1.03 -1.36 -1.66; Se 0.72 1.63 -1.65; Se 2.29 -1.27 -1.65; Mo -0.98 0.61 -3.29; Se -2.65 1.58 -1.65; Mo 0.65 -2.25 -3.32; Mo 2.32 0.63 -3.33"}, "other site 1": {"energy_over_the_lowest_site_eV": 0.285, "place": "a hexagon's centre", "nearest_neighbours_A": "3 Se at 2.21", "height_over_the_clean_slab's_outermost_atom_A": 0.81, "most_displaced_atom_of_the_slab": "Se, by 0.25 Å", "adatom's_Bader_charge_e": 0.6, "adatom's_Hirshfeld_moment_muB": 2.42, "cell's_moment_muB": 2.0, "highest_filled_and_lowest_empty_level_at_the_sampled_k_points_from_the_vacuum_eV": {"r²SCAN+rVV10": [-4.62, -3.76]}, "atoms_around_the_adatom_A": "Fe 0.00 0.00 0.00; Se -1.82 -1.05 -0.67; Se 0.00 2.11 -0.67; Se 1.82 -1.05 -0.67; Mo 1.64 0.95 -2.39; Mo 0.00 -1.90 -2.39; Mo -1.64 0.95 -2.39; Se 3.33 1.92 -0.80; Se 0.00 -3.85 -0.80; Se -3.33 1.93 -0.80"}}, "clean_surface": {"band_edges_on_a_Γ_centred_3x3_mesh_from_the_vacuum_eV": {"r²SCAN+rVV10": [-5.58, -4.01], "HSE06+D3(BJ)": [-5.72, -3.81]}, "the_same_at_the_k_points_of_the_adatom's_runs,_which_can_miss_the_edges": {"r²SCAN+rVV10": [-5.69, -3.86], "HSE06+D3(BJ)": [-5.86, -3.64]}}, "free_atom": {"moment_muB": {"r²SCAN+rVV10": 4.0, "rev-vdW-DF2": 4.0, "PBEsol": 4.0, "HSE06+D3(BJ)": 4.0}}, "notes_on_the_results": {"doubts": ["For the saddle of the hop, the program warned in rev-vdW-DF2 of changed solution branch.", "In r²SCAN+rVV10, rev-vdW-DF2 and HSE06+D3(BJ) the spin differs between a site and its saddle. The barrier assumes that it changes freely, and a crossing of the two states elsewhere on the path could lie higher."]}, "run_times": ["r²SCAN+rVV10 scan of a sheet's lattice constant in the DFT code (3 atoms): 17 s on 8 vCPUs (AMD EPYC).", "r²SCAN+rVV10 relaxation of a clean slab (48 atoms): 177 s on 16 vCPUs (AMD EPYC).", "search for sites and paths on the learned potential PET-OMat-S v1.0.0 (49 atoms): 63 s on 8 vCPUs (AMD EPYC).", "r²SCAN+rVV10 single points that steer the search in the DFT code, 6 runs (49 atoms): 19 to 31 s each on one H100.", "search for sites and paths on the learned potential PET-OMat-S v1.0.0, corrected to the DFT points so far, 4 runs (49 atoms): 135 to 390 s each on 8 vCPUs (AMD EPYC, Intel Xeon).", "r²SCAN+rVV10 points that settle a minimum, and its search for lower states, in the DFT code, 2 runs (49 atoms): 46 to 50 s each on one H100.", "r²SCAN+rVV10 points that settle a saddle, and its search for lower states, in the DFT code (49 atoms): 77 s on one H100.", "r²SCAN+rVV10 single point of a clean slab, with the search for lower states, in the DFT code (48 atoms): 438 s on 16 vCPUs (AMD EPYC 9755).", "r²SCAN+rVV10 states of a free atom in the DFT code (1 atoms): 74 s on 8 vCPUs (AMD EPYC).", "r²SCAN+rVV10 single point of a clean slab, for its band edges, in the DFT code (48 atoms): 9 s on one H200.", "r²SCAN+rVV10 single points for the adatom's vibrations in the DFT code, 2 runs (49 atoms): 31 to 41 s each on one H100.", "rev-vdW-DF2 scan of a sheet's lattice constant in the DFT code (3 atoms): 22 s on 8 vCPUs (AMD EPYC).", "rev-vdW-DF2 relaxation of a clean slab, 2 runs (48 atoms): 13 to 74 s each on 16 vCPUs (AMD EPYC).", "rev-vdW-DF2 single point of a clean slab, with the search for lower states, in the DFT code (48 atoms): 49 s on 16 vCPUs (AMD EPYC).", "rev-vdW-DF2 states of a free atom in the DFT code (1 atoms): 234 s on 8 vCPUs (AMD EPYC).", "rev-vdW-DF2 points that settle a saddle, and its search for lower states, in the DFT code (49 atoms): 182 s on one H100.", "rev-vdW-DF2 points that settle a minimum, and its search for lower states, in the DFT code, 2 runs (49 atoms): 34 to 35 s each on one H100.", "PBEsol scan of a sheet's lattice constant in the DFT code (3 atoms): 14 s on 8 vCPUs (AMD EPYC).", "PBEsol relaxation of a clean slab, 2 runs (48 atoms): 9 to 67 s each on 16 vCPUs (AMD EPYC).", "PBEsol single point of a clean slab, with the search for lower states, in the DFT code (48 atoms): 39 s on 16 vCPUs (AMD EPYC).", "PBEsol states of a free atom in the DFT code (1 atoms): 20 s on 8 vCPUs (AMD EPYC).", "PBEsol points that settle a saddle, and its search for lower states, in the DFT code (49 atoms): 48 s on one H100.", "PBEsol points that settle a minimum, and its search for lower states, in the DFT code, 2 runs (49 atoms): 35 to 37 s each on one H100.", "HSE06+D3(BJ) single point of a clean slab, with the search for lower states, in the DFT code (48 atoms): 41 s on one H200.", "HSE06+D3(BJ) states of a free atom in the DFT code (1 atoms): 105 s on 8 vCPUs (AMD EPYC 9755).", "HSE06+D3(BJ) single point of a clean slab, for its band edges, in the DFT code (48 atoms): 15 s on one H200.", "HSE06+D3(BJ) single points, with the search for lower states, in the DFT code (49 atoms): 176 s on one H100."]}